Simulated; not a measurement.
{"formula": "LuYN2", "space_group": "R-3m", "property": "effective masses", "method": {"name": "r²SCAN without spin–orbit coupling or phonons, as the bare bands' conductivity masses, averaged over each edge's carriers at 300 K", "program": "The DFT code and BoltzTraP2 26.3.1"}, "notes": ["A carrier's mass is the harmonic mean over directions.", "The distance to the next band is the least at one k-point, among the states within 0.1 eV of the edge.", "Coordinates of k are in the reciprocal axes of the conventional cell."], "caution": "Some of these results are doubtful; see the notes after them.", "values": {"electron_mass_mₑ": 0.2, "electron_density_of_states_mass_mₑ": 0.59, "effective_density_of_conduction_states_at_300_K_per_cm3": 1.1e+19, "conduction_bottom_at": "zone-boundary point k = (0, 0.5, 1)", "distance_to_the_next_conduction_band_eV": "over 5", "hole_mass_mₑ": 0.48, "hole_masses_by_direction_mₑ": {"in the ab plane": 0.48, "along c": 0.49}, "hole_density_of_states_mass_mₑ": 1.1, "effective_density_of_valence_states_at_300_K_per_cm3": 3.1e+19, "valence_top_at": "Γ", "distance_to_the_next_valence_band_eV": 0.0}, "structure": {"cell": {"a": 3.405, "c": 16.688}, "sites": [["Lu", "3a", 0, 0, 0], ["Y", "3b", 0, 0, 0.5], ["N", "6c", 0, 0, 0.2521]], "relaxed_in": "r²SCAN", "starting_structure": "a calculated one from the Alexandria database"}, "ground_state": {"method": "r²SCAN", "program": "dft", "energy_above_hull_meV_per_atom": 8, "magnetic_order": "none"}, "notes_on_the_results": {"notes": ["Electrons, whose edge lies at the zone-boundary point k = (0, 0.5, 1): 0.20 mₑ in all directions. Their density-of-states mass, with all bands and valleys, is 0.59 mₑ. At the edge's own wavevector, the next band lies 5.95 eV higher. Among the states within 0.1 eV of the edge, that vertical distance falls to about 5.43 eV.", "Three bands meet at the valence top, to within 5 meV.", "The gap of these bands, 0.39 eV, is well under HSE06's with spin–orbit coupling, 0.94, so a light band's mass is probably too light.", "The remaining notes are on the crystal's structure and ground state.", "In r²SCAN, a gap as narrow as this crystal's is often half the real one, or less."], "on_the_method": {"known_error": "These bands' gap is far from HSE06's, which our tests don't cover, and a light band's mass can then be off by a factor of two or more."}}, "run_times": {"this_property": ["r²SCAN single point with band energies, 6 runs (4 atoms, 500 k-points): from 5 s (bands at 5 k-points) to 10 s (bands at 201 k-points) on 4 vCPUs (Intel Xeon), summing to 48 s.", "BoltzTraP2, band interpolation and Boltzmann transport (4 atoms, 4 bands, 519 irreducible k-points): 44 s on 4 vCPUs (AMD EPYC).", "Together these used 6.1 vCPU-minutes."]}}